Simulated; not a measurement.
{"series": "surface segregation, as the cover changes (dopant: N; crystal: Si; face: (001)-2×1; strain: strained by +1.5% in its plane)", "what_changes": "the cover", "about": "These values are gathered from the members' own records, and the series may have further members that aren't given here. A pair of members is compared in the methods that have both. The methods disagree on it if two put it in opposite orders, each by more than any stated margin, and it's otherwise too close to tell if one is within that margin. Signs are counted likewise. A percentage is null where the mean size is within the margin. Agreement between methods doesn't show that they're right.", "quantities": [{"quantity": "the segregation energy from a deep layer to the lowest site in the outermost layer of the atoms that it replaces, with any cover left in place, in eV", "methods_and_checks": ["Plane-wave PAW DFT on slabs in the DFT code, with no zero-point terms. The structures were relaxed with r²SCAN+rVV10, and any other method is a single point on those. This sort of step missed our check against measurements. Against 6 measured segregation enthalpies on Si(001) and Ge(001), r²SCAN+rVV10 was off by 0.29 eV on average (53% of their mean size), and too low in 4. On the same structures the error was 0.30 eV (53%) in HSE06-D3(BJ), 0.26 eV (47%) in rev-vdW-DF2, 0.28 eV (51%) in RPBE. Of 9 differences over 0.3 eV between those cases, r²SCAN+rVV10 had the right sign in 8, and was off by 0.39 eV (72%) on average. The references are all one laboratory's, from growth that may not have reached equilibrium, and no compound was checked. RPBE has no dispersion term, so can put a state that dispersion binds, as it does a large adsorbed molecule, far too high. The methods' agreement is therefore also counted without it. "], "members": [{"member": "H", "note": "Its own record lists a doubt.", "r²SCAN+rVV10": -1.14, "HSE06-D3(BJ)": -1.27, "rev-vdW-DF2": -1.0, "RPBE": -1.07}, {"member": "none", "note": "Its own record lists a doubt.", "r²SCAN+rVV10": -2.49, "HSE06-D3(BJ)": -2.34, "rev-vdW-DF2": -2.25, "RPBE": -2.24}], "agreement": {"margin": 0.03, "all methods but RPBE": {"on_each_member's_sign": {"agree": 2, "disagree": 0}, "on_each_pair's_order": {"agree": 1, "disagree": 0}}, "all methods": {"on_each_member's_sign": {"agree": 2, "disagree": 0}, "on_each_pair's_order": {"agree": 1, "disagree": 0}}, "HSE06-D3(BJ) against r²SCAN+rVV10": {"on_each_member's_sign": {"agree": 2, "disagree": 0}, "on_each_pair's_order": {"agree": 1, "disagree": 0}, "mean_difference": 0.01, "mean_absolute_difference_as_percent_of_the_mean_size": 7.7, "mean_absolute_difference_in_changes_between_members_as_percent_of_their_mean_size": 20.7}, "rev-vdW-DF2 against r²SCAN+rVV10": {"on_each_member's_sign": {"agree": 2, "disagree": 0}, "on_each_pair's_order": {"agree": 1, "disagree": 0}, "mean_difference": 0.19, "mean_absolute_difference_as_percent_of_the_mean_size": 10.5, "mean_absolute_difference_in_changes_between_members_as_percent_of_their_mean_size": 7.4}, "RPBE against r²SCAN+rVV10": {"on_each_member's_sign": {"agree": 2, "disagree": 0}, "on_each_pair's_order": {"agree": 1, "disagree": 0}, "mean_difference": 0.16, "mean_absolute_difference_as_percent_of_the_mean_size": 8.8, "mean_absolute_difference_in_changes_between_members_as_percent_of_their_mean_size": 13.3}}}, {"quantity": "the segregation energy from a deep layer to the lowest site in the second outermost layer of the atoms that it replaces, with any cover left in place, in eV", "methods_and_checks": ["Plane-wave PAW DFT on slabs in the DFT code, with no zero-point terms. The structures were relaxed with r²SCAN+rVV10, and any other method is a single point on those. This sort of step missed our check against measurements. Against 6 measured segregation enthalpies on Si(001) and Ge(001), r²SCAN+rVV10 was off by 0.29 eV on average (53% of their mean size), and too low in 4. On the same structures the error was 0.30 eV (53%) in HSE06-D3(BJ), 0.26 eV (47%) in rev-vdW-DF2, 0.28 eV (51%) in RPBE. Of 9 differences over 0.3 eV between those cases, r²SCAN+rVV10 had the right sign in 8, and was off by 0.39 eV (72%) on average. The references are all one laboratory's, from growth that may not have reached equilibrium, and no compound was checked. RPBE has no dispersion term, so can put a state that dispersion binds, as it does a large adsorbed molecule, far too high. The methods' agreement is therefore also counted without it. "], "members": [{"member": "H", "note": "Its own record lists a doubt.", "r²SCAN+rVV10": -0.99, "HSE06-D3(BJ)": -1.05, "rev-vdW-DF2": -0.89, "RPBE": -0.9}, {"member": "none", "note": "Its own record lists a doubt.", "r²SCAN+rVV10": -1.0, "HSE06-D3(BJ)": -0.89, "rev-vdW-DF2": -1.01, "RPBE": -1.02}], "agreement": {"margin": 0.03, "all methods but RPBE": {"on_each_member's_sign": {"agree": 2, "disagree": 0}, "on_each_pair's_order": {"agree": 0, "disagree": 1}}, "all methods": {"on_each_member's_sign": {"agree": 2, "disagree": 0}, "on_each_pair's_order": {"agree": 0, "disagree": 1}}, "HSE06-D3(BJ) against r²SCAN+rVV10": {"on_each_member's_sign": {"agree": 2, "disagree": 0}, "on_each_pair's_order": {"agree": 0, "disagree": 0, "too_close_to_tell": 1}, "mean_difference": 0.025, "mean_absolute_difference_as_percent_of_the_mean_size": 8.5, "mean_absolute_difference_in_changes_between_members_as_percent_of_their_mean_size": null}, "rev-vdW-DF2 against r²SCAN+rVV10": {"on_each_member's_sign": {"agree": 2, "disagree": 0}, "on_each_pair's_order": {"agree": 0, "disagree": 0, "too_close_to_tell": 1}, "mean_difference": 0.045, "mean_absolute_difference_as_percent_of_the_mean_size": 5.5, "mean_absolute_difference_in_changes_between_members_as_percent_of_their_mean_size": null}, "RPBE against r²SCAN+rVV10": {"on_each_member's_sign": {"agree": 2, "disagree": 0}, "on_each_pair's_order": {"agree": 0, "disagree": 0, "too_close_to_tell": 1}, "mean_difference": 0.035, "mean_absolute_difference_as_percent_of_the_mean_size": 5.5, "mean_absolute_difference_in_changes_between_members_as_percent_of_their_mean_size": null}}}]}